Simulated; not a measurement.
{"formula": "SrGa2As2", "space_group": "P2/m", "property": "point defect", "of": {"defect": "Se on As's site", "site": ["As", "2n", 0.2594, 0.5, 0.5343]}, "method": {"name": "HSE06 supercell at one k-point, with the atoms held where r²SCAN left them after a search in PBEsol, and corrected for its size", "program": "VASP 6.6.1, with our DFT code for the band gap and the permittivities, and pydefect 0.10.1 for the correction"}, "notes": ["Only the nearest neighbours are listed, so longer bonds may be left out.", "A shallow level's depth isn't the hybrid's own, since the model takes its mass and permittivity from the study in r²SCAN."], "caution": "Some of these results are doubtful; see the notes after them.", "structure": {"cell": {"a": 9.621, "b": 4.056, "c": 12.559, "beta": 95.84}, "sites": [["Sr", "1a", 0, 0, 0], ["Sr", "1g", 0.5, 0, 0.5], ["Sr", "2n", 0.2011, 0.5, 0.2758], ["Ga", "2m", 0.1077, 0, 0.5633], ["Ga", "2m", 0.4, 0, 0.0533], ["Ga", "2n", 0.196, 0.5, 0.8238], ["Ga", "2n", 0.3932, 0.5, 0.7198], ["As", "2m", 0.0522, 0, 0.7576], ["As", "2m", 0.4504, 0, 0.2536], ["As", "2n", 0.244, 0.5, 0.0236], ["As", "2n", 0.2594, 0.5, 0.5343]], "relaxed_in": "r²SCAN", "starting_structure": "a calculated one from the Materials Project"}, "values": {"host_band_gap_eV": 0.83, "stable_charges": [1, 0], "transition_levels": [{"charges": "+1/0", "above_valence_band_eV": 0.83, "below_conduction_band_eV": 0.0, "kind": "shallow donor"}]}, "ground_state": {"method": "r²SCAN", "program": "our DFT code", "energy_above_hull_meV_per_atom": 0, "magnetic_order": "none"}, "notes_on_the_results": {"notes": ["Charges from +1 to −1 were calculated, in a supercell of 60 atoms whose images lie 9.6 Å apart. There, at one mean-value k-point, away from Γ, VASP relaxed 14 defect structures with PBEsol, and then, with r²SCAN, the best at each charge that the defect held. A relaxation stops, often at its first step in the second functional, once it is predicted to gain under 4 meV more in the first or 8 meV in the second, and that gain is counted. One that runs out of steps may have up to 50 meV left. The size correction (after Kumagai and Oba) uses a static permittivity of 16.7 to 18.6 by axis. Of three sites it is on the one that is lowest at a charge of +1, by 0.01 and 0.02 eV in PBEsol. Its other charges were started only there, and on another site its levels may differ. Of the four sites that As has, only three were calculated.", "VASP then ran HSE06 on three of the defect's structures and on the perfect cell, with the atoms held. Those are the states that were stable in r²SCAN or might become so, and the hybrid hasn't tested any other charge. The valence-band top is the perfect cell's highest level, moved by r²SCAN's step from its k-point to the true top, and the gap of 0.8 eV is HSE06's by our DFT code.", "As the Fermi level rises through the gap, the defect's charge goes from +1 to 0. (+1/0) is shallow: no deeper state of its electron was found, and a hydrogen-like model with a calculated band mass of 0.16 free-electron masses binds it by under 0.01 eV. No negative state was found to be stable in the gap (though the crossing (+1/−1) lies only 0.09 eV inside the conduction band).", "Counting from the valence-band top, the study from r²SCAN's energies, in the same gap, has (+1/0) shallow, under 0.01 eV from the conduction-band bottom by a hydrogen-like model.", "At a charge of +1, it has 3 Ga at 2.66 to 2.69 Å and 2 Sr at 3.17 Å, where As had 3 Ga at 2.55 Å and 2 Sr at 3.14 Å.", "In HSE06 some of the charge is in a band at a charge of 0, so that state is left out.", "These further numbers aren't settled. A state at a charge of 0 isn't counted, since some of the charge is in a band. If it is counted, then by HSE06's own states, at +1, 0 and −1, (+1/0) lies 0.16 eV inside the conduction band. The energy of so spread an electron depends on the cell. At its one k-point, the perfect crystal's lowest empty level lies 0.45 eV above the conduction-band bottom, and the electron gains up to 0.09 eV by exchange with itself.", "The remaining notes are on the crystal's structure and ground state.", "At its size, the gap in r²SCAN is typically 20 to 40% too narrow, by our tests, and can be under half the real one."], "on_the_method": {"known_error": "Twenty donors' levels were 0.13 eV from measured ones on average, but the eight deeper than 0.1 eV were 0.3 off and the worst 1.2."}}, "run_times": {"this_property": ["Our DFT code, r²SCAN single point (20 atoms, 24 k-points): 19 s on 4 vCPUs (Intel Xeon 6975P-C).", "Our DFT code, HSE06 single point with band energies (20 atoms, 36 k-points, bands at 2 k-points): 31 min on 32 vCPUs (AMD EPYC).", "Our DFT code, r²SCAN single point with band energies (20 atoms, 48 k-points, bands at 4 k-points): 12 s on 16 vCPUs (AMD EPYC).", "Our DFT code, r²SCAN DFPT Γ-point phonons, permittivity and Born charges with their ground state (20 atoms, 84 k-points, further k-points of its own for the field's response): 9.8 min on 16 vCPUs (AMD EPYC).", "pydefect, finite-size charge corrections, 15 runs: 2 to 3 s each on 4 vCPUs, summing to 33 s.", "Its runs, timed or not, include those on the perfect crystal, and the semilocal search for the defect's structures."]}}